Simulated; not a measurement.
{"formula": "CaIn2As2", "space_group": "R-3m", "property": "effective masses", "method": {"name": "r²SCAN+rVV10 without spin–orbit coupling or phonons, as the bare bands' conductivity masses, averaged over each edge's carriers at 300 K", "program": "The DFT code and BoltzTraP2 26.3.1", "known_error": "In our tests against HSE06 with spin–orbit coupling, r²SCAN's mean masses were 8% off for the electrons of 12 semiconductors and 13% off for the holes of nine, which were mostly too light."}, "notes": ["A carrier's mass is the harmonic mean over directions.", "The distance to the next band is the least at one k-point, among the states within 0.1 eV of the edge.", "Coordinates of k are in the reciprocal axes of the conventional cell."], "caution": "The crystal's structure or ground state is in some doubt; see the notes after the results.", "structure": {"cell": {"a": 4.161, "c": 26.511}, "sites": [["Ca", "3a", 0, 0, 0], ["In", "6c", 0, 0, 0.4476], ["As", "6c", 0, 0, 0.265]], "relaxed_in": "r²SCAN+rVV10", "starting_structure": "a calculated one from the Alexandria database"}, "values": {"electron_mass_mₑ": 0.063, "electron_masses_by_direction_mₑ": {"in the ab plane": 0.092, "along c": 0.039}, "electron_density_of_states_mass_mₑ": 0.062, "effective_density_of_conduction_states_at_300_K_per_cm3": 3.9e+17, "conduction_bottom_at": "zone-boundary point k = (0, 0, 1.5)", "distance_to_the_next_conduction_band_eV": 1.11, "hole_mass_mₑ": 0.13, "hole_masses_by_direction_mₑ": {"in the ab plane": 0.72, "along c": 0.048}, "hole_density_of_states_mass_mₑ": 0.29, "effective_density_of_valence_states_at_300_K_per_cm3": 4e+18, "valence_top_at": "zone-boundary point k = (0, 0, 1.5)", "distance_to_the_next_valence_band_eV": 0.92}, "ground_state": {"method": "r²SCAN+rVV10", "program": "dft", "energy_above_hull_meV_per_atom": 0, "magnetic_order": "none"}, "notes_on_the_results": {"notes": ["The remaining notes are on the crystal's structure and ground state.", "In r²SCAN+rVV10, a gap as narrow as this crystal's is often half the real one, or less."]}, "run_times": {"this_property": ["r²SCAN+rVV10 single point with band energies, 4 runs (5 atoms, 242 k-points): from 8 s (bands at 50 k-points) to 14 s (bands at 177 k-points) on 4 vCPUs (AMD EPYC), summing to 46 s.", "r²SCAN+rVV10 single point with band energies, 2 runs (5 atoms, 242 k-points, bands at 320 k-points): 5 to 9 s each on 16 vCPUs (AMD EPYC).", "BoltzTraP2, band interpolation and Boltzmann transport (5 atoms, 2 bands, 465 irreducible k-points): 24 s on 4 vCPUs (AMD EPYC).", "Together these used 8.4 vCPU-minutes."]}}